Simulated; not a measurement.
{"formula": "ScPt2Ga", "space_group": "Cmcm", "property": "relaxed structure and formation energy", "method": {"name": "r²SCAN", "program": "our DFT code", "known_error": "On alloys and other crystals with few anions or none in our tests, it missed measured formation enthalpies by 0.05 eV per atom and volumes by 1.5% on average. Its competing phases and elements may have used any of our builds. Put on one zero, their energies agreed within 0.13 meV per atom in nine of ten, but about one magnetic run in fifty ended in another state."}, "notes": ["A learned potential took the relaxation's first steps, and DFT finished it. No distortion of lower symmetry was looked for, except any that an order of spins or orbitals brings, so the crystal may be unstable against one.", "The values with spin–orbit coupling rest on a further run, with no atom moved. All the others leave it out. In our tests on six compounds, our DFT code and VASP differed by 0.01 eV per atom on average in the coupling's effect on the formation energy.", "The hull is built from a list of measured and predicted phases of these elements, in the same method. Most of those were relaxed by a learned potential and then loosely by DFT, which in a few left the potential's cell as it was.", "In our tests the cohesive energies of 22 transition metals missed by 0.4 eV per atom on average, and a compound carries its elements' errors in proportion.", "The states at the Fermi level are averaged over about 0.1 eV.", "The formation energy is relative to hcp Sc (ferromagnetic in r²SCAN, unlike the real metal; the moments lower that metal by about 40 meV per Sc atom), fcc Pt and α-Ga."], "structure": {"cell": {"a": 3.461, "b": 10.629, "c": 7.199}, "sites": [["Sc", "4c", 0, 0.0338, 0.25], ["Pt", "8f", 0, 0.3726, 0.0476], ["Ga", "4c", 0, 0.7564, 0.25]], "relaxed_in": "r²SCAN", "before_relaxation": {"source": "a calculated one from the Alexandria database", "space_group": "Cmcm", "cell": {"a": 3.475, "b": 10.757, "c": 7.244}, "sites": [["Sc", "4c", 0, 0.0337, 0.25], ["Pt", "8f", 0, 0.3732, 0.0477], ["Ga", "4c", 0, 0.7561, 0.25]]}}, "values": {"formation_energy_eV_per_atom": -1.1, "energy_above_hull_meV_per_atom": 13, "cohesive_energy_eV_per_atom": 5.66, "band_gap_eV": 0.0, "states_at_fermi_level_per_eV_per_atom": 0.47, "unenhanced_sommerfeld_coefficient_mJ_per_K2_per_mol_of_atoms": 1.11, "density_g_per_cm3": 12.66, "volume_Å3_per_atom": 16.55, "magnetic_order": "none", "formation_energy_with_spin_orbit_eV_per_atom": -1.07, "band_gap_with_spin_orbit_eV": 0.0, "states_at_fermi_level_with_spin_orbit_per_eV_per_atom": 0.48, "dimensions_of_bonding": 3, "is_polar": false, "nearest_neighbours_Å": {"Pt–Ga": 2.54, "Sc–Pt": 2.84}, "neighbours": {"Sc": "8 Pt (4 at 2.84 and 4 at 2.93 Å), 3 Ga (2 at 2.93 and 1 at 2.95 Å) and 4 Sc (2 at 3.46 and 2 at 3.67 Å)", "Pt": "3 Ga (1 at 2.54 and 2 at 2.58 Å), 4 Pt (1 at 2.79, 1 at 2.91 and 2 at 3.20 Å) and 4 Sc (2 at 2.84 and 2 at 2.93 Å)", "Ga": "6 Pt (2 at 2.54 and 4 at 2.58 Å) and 3 Sc (2 at 2.93 and 1 at 2.95 Å)"}, "shortest_distances_of_other_pairs_Å": {"Ga–Ga": 3.46}, "lowest_mixture_of_other_formulas": [{"formula": "Sc4Pt7Ga6", "space_group": "Im-3m", "share_of_atoms": 0.708, "formation_energy_eV_per_atom": -1.093, "structure_is_from": "Alexandria"}, {"formula": "ScPt3", "space_group": "Pm-3m", "share_of_atoms": 0.167, "formation_energy_eV_per_atom": -1.119, "structure_is_from": "the Materials Project"}, {"formula": "ScPt2", "space_group": "I4_1/amd", "share_of_atoms": 0.125, "formation_energy_eV_per_atom": -1.218, "structure_is_from": "Alexandria"}], "energy_above_that_mixture_meV_per_atom": 13}, "notes_on_the_results": {"notes": ["Another structure of this formula, one from OQMD in space group P6_3/mmc, lies 6 meV per atom below the crystal. That structure has a formation energy of −1.106 eV per atom and 17.0 Å³ per atom, and is listed with 8 atoms in its primitive cell. On its own mesh of k-points, that structure's gap is zero in r²SCAN.", "No lower state came from starting with parallel or opposed spins."]}, "run_times": {"relaxation_and_ground_state": ["The learned potential PET-MAD, first guess at the structure, which DFT may not use (8 atoms): 8 s on 4 vCPUs (AMD EPYC).", "Our DFT code, r²SCAN single point, 8 runs (8 atoms): from 9 s (240 k-points, light settings) to 21 s (240 k-points, spin-polarised, light settings) on 4 vCPUs (AMD EPYC), summing to 1.9 min.", "Our DFT code, r²SCAN single point, 4 runs (16 atoms, spin-polarised, light settings): from 11 s (120 k-points) to 15 s (150 k-points) on 16 vCPUs (AMD EPYC), summing to 53 s.", "Our DFT code, r²SCAN relaxation (8 atoms, 288 k-points, 7 steps): 10 s on 16 vCPUs (AMD EPYC).", "Our DFT code, r²SCAN single point with band energies (8 atoms, 400 k-points, bands at 301 k-points): 11 s on 16 vCPUs (AMD EPYC).", "Our DFT code, r²SCAN single point with density of states (8 atoms, 144 k-points, 1,152-point k-mesh for the density of states): 20 s on 4 vCPUs (AMD EPYC).", "Our DFT code, r²SCAN+SOC single point with density of states (8 atoms, 144 k-points, 1,152-point k-mesh for the density of states): 23 s on 16 vCPUs (AMD EPYC).", "Together these used 36 vCPU-minutes."]}}